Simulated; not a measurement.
{"formula": "Sr3H5At", "space_group": "Cmcm", "property": "relaxed structure and formation energy", "method": {"name": "r²SCAN", "program": "our DFT code", "known_error": "On compounds other than oxides and halides in our tests, it missed measured formation enthalpies by 0.06 eV per atom and volumes by 1.6% on average."}, "notes": ["A learned potential took the relaxation's first steps, and DFT finished it. No distortion of lower symmetry was looked for, except any that an order of spins or orbitals brings, so the crystal may be unstable against one.", "The values with spin–orbit coupling rest on a further run, with no atom moved. All the others leave it out. In our tests on six compounds, our DFT code and VASP differed by 0.01 eV per atom on average in the coupling's effect on the formation energy.", "The hull is built from a list of measured and predicted phases of these elements, in the same method. Most of those were relaxed by a learned potential and then loosely by DFT, which in a few left the potential's cell as it was.", "The formation energy leaves out zero-point energy, which matters with so much hydrogen.", "A label such as Sr1 counts that element's sites, in the structure's order.", "Our list of phases has no other structure of this formula, so none was compared.", "Nearly all the compounds of At from which the hull is built are copies of like elements' compounds, so a missing competing phase is likelier than usual.", "Spin–orbit coupling, left out unless a result names it, is strong in At. In our r²SCAN tests it raised four astatides' formation energies by 0.2 eV per At atom, lowered KAtF₄'s by as much, and narrowed the astatides' gaps by up to 0.9 eV.", "Astatine has no stable isotope, so this crystal is radioactive.", "The gap in r²SCAN is typically 20 to 30% too narrow, by our tests."], "structure": {"cell": {"a": 4.114, "b": 13.344, "c": 12.208}, "sites": [["Sr", "4c", 0, 0.0851, 0.25], ["Sr", "8f", 0, 0.3756, 0.0295], ["H", "4a", 0, 0, 0], ["H", "8f", 0, 0.1919, 0.0638], ["H", "8f", 0, 0.4621, 0.6436], ["At", "4c", 0, 0.8154, 0.25]], "relaxed_in": "r²SCAN", "before_relaxation": {"source": "a guess, made by putting other elements into another crystal's structure, with its cell estimated from like compounds, by learned potentials and a fit to DFT's volumes", "space_group": "Cmcm", "cell": {"a": 4.094, "b": 13.355, "c": 12.146}, "sites": [["Sr", "4c", 0, 0.0798, 0.25], ["Sr", "8f", 0, 0.3753, 0.0287], ["H", "4a", 0, 0, 0], ["H", "8f", 0, 0.1916, 0.0636], ["H", "8f", 0, 0.4637, 0.6435], ["At", "4c", 0, 0.8078, 0.25]]}}, "values": {"formation_energy_eV_per_atom": -0.828, "energy_above_hull_meV_per_atom": 23, "band_gap_eV": 2.86, "gap_is_direct": false, "least_direct_gap_eV": 3.32, "density_g_per_cm3": 4.74, "volume_Å3_per_atom": 18.61, "magnetic_order": "none", "formation_energy_with_spin_orbit_eV_per_atom": -0.802, "band_gap_with_spin_orbit_eV": 2.85, "least_direct_gap_with_spin_orbit_eV": 3.31, "dimensions_of_bonding": 3, "is_polar": false, "nearest_neighbours_Å": {"Sr–H": 2.41, "H–At": 3.48}, "neighbours": {"Sr1": "6 H (4 at 2.51 and 2 at 2.68 Å) and 3 At (1 at 3.60 and 2 at 3.70 Å)", "Sr2": "7 H at 2.41 to 2.67 Å, 1 Sr at 3.40 Å and 2 At at 3.48 Å [1 more At at 4.26 Å]", "H1": "4 Sr at 2.67 Å", "H2": "4 Sr (1 at 2.49, 2 at 2.52 and 1 at 2.68 Å)", "H3": "4 Sr (1 at 2.41, 2 at 2.51 and 1 at 2.57 Å)", "At": "4 H at 3.48 Å and 7 Sr (4 at 3.48, 1 at 3.60 and 2 at 3.70 Å)"}, "lowest_mixture_of_other_formulas": [{"formula": "SrH2", "space_group": "Pnma", "share_of_atoms": 0.667, "formation_energy_eV_per_atom": -0.661, "structure_is_from": "the Materials Project"}, {"formula": "SrHAt", "space_group": "P4/nmm", "share_of_atoms": 0.333, "formation_energy_eV_per_atom": -1.232, "structure_is_by_analogy": true}], "energy_above_that_mixture_meV_per_atom": 23}, "notes_on_the_results": {"notes": ["Through its 6 H, Sr1 shares edges with 6 Sr and 2 At, and corners with 6 Sr (Sr–H–Sr 119 to 132°). Through its 7 H, Sr2 shares a face with 1 Sr, edges with 6 Sr and 1 At, and corners with 5 Sr and 4 At. Through its 4 H, At shares edges with 4 Sr and 2 At, and corners with 8 Sr.", "The formation energy is relative to fcc Sr (ferromagnetic in r²SCAN, unlike the real metal; the moments lower that metal by about 8 meV per Sr atom), H₂ molecules and solid At₂ (a calculated form, as the solid has never been made).", "The relaxed crystal is itself among the listed phases, one built by analogy with a form of Sr₃H₅I.", "No moments survive from a start with parallel spins.", "The band gap is indirect, from the zone-boundary point k = (0, 1, 0) to a point near k = (0.44, 1, 0). The least direct gap lies at Γ. Here k is in the reciprocal axes of the conventional cell."]}, "run_times": {"relaxation_and_ground_state": ["The learned potential PET-MAD, first guess at the structure, which DFT may not use (18 atoms): 14 s on 4 vCPUs (Intel Xeon).", "Our DFT code, r²SCAN single point, 3 runs (18 atoms): from 10 s (24 k-points) to 22 s (40 k-points, spin-polarised) on 4 vCPUs, summing to 45 s.", "Our DFT code, r²SCAN relaxation (18 atoms, 40 k-points, 9 steps): 51 s on 16 vCPUs (Intel Xeon).", "Our DFT code, r²SCAN single point with band energies (18 atoms, 40 k-points, bands at 58 k-points): 8 s on 16 vCPUs (Intel Xeon).", "Our DFT code, r²SCAN single point with band energies (18 atoms, 40 k-points, bands at 15 k-points): 19 s on 4 vCPUs (Intel Xeon).", "Our DFT code, r²SCAN+SOC single point with band energies (18 atoms, 24 k-points, bands at 12 k-points): 56 s on 16 vCPUs (Intel Xeon).", "Together these used 36 vCPU-minutes."]}}